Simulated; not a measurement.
{"formula": "ThPt3Si", "space_group": "I4mm", "property": "electric field gradients and quadrupole couplings", "method": {"name": "r²SCAN", "program": "dft", "known_error": "These runs use's own PAW data, which differ from the ground state's."}, "notes": ["The gradients are for atoms at rest. Vzz is the tensor's principal value of largest size. A coupling is the size of eQVzz/h, for the isotope's tabulated quadrupole moment Q (Stone, IAEA, INDC(NDS)-0833, 2021). A site's number counts its element's sites in the structure's order.", "Spin–orbit coupling is left out, which can move the gradients at and beside Th and Pt. In our tests it moved some heavy elements' by next to nothing, and Bi's in Bi₂Se₃ by over half."], "caution": "Some of these results are doubtful; see the notes after them.", "structure": {"cell": {"a": 4.072, "c": 11.073}, "sites": [["Th", "2a", 0, 0, 0], ["Pt", "2a", 0, 0, 0.4228], ["Pt", "4b", 0, 0.5, 0.2465], ["Si", "2a", 0, 0, 0.6331]], "relaxed_in": "r²SCAN", "starting_structure": "a calculated one from the Alexandria database"}, "values": {"sites": {"Th": {"Vzz_1e21_V_per_m2": 3.74, "asymmetry": 0.0, "isotope": "229Th", "quadrupole_coupling_size_MHz": 281, "highest_NQR_line_MHz": 84.3}, "Pt1": {"Vzz_1e21_V_per_m2": -27.1, "asymmetry": 0.0, "Vzz_axis": "along c (towards a neighbouring Si)"}, "Pt2": {"Vzz_1e21_V_per_m2": -4.83, "asymmetry": 0.1, "Vzz_axis": "along c"}, "Si": {"Vzz_1e21_V_per_m2": -2.1, "asymmetry": 0.0}}}, "ground_state": {"method": "r²SCAN", "program": "dft", "energy_above_hull_meV_per_atom": 0, "magnetic_order": "none"}, "notes_on_the_results": {"notes": ["By Löwdin's projections in the DFT code, Pt1's d orbitals hold 8.88 electrons, and dxy + dx²−y² − (dxz + dyz)/2 − dz² is +0.03, with z along the axis of Vzz; Pt2's d orbitals hold 8.96 electrons, and dxy + dx²−y² − (dxz + dyz)/2 − dz² is −0.03, with z along the axis of Vzz. These counts move charge from anions to cations, so they compare only between sites with like neighbours, and to about 0.03 electron. A positive imbalance makes Vzz more positive, but uneven p orbitals, which aren't counted, often outweigh it.", "The gradient at Pt1 and Pt2 is what is left of large parts that cancel.", "At Th and Si, a coarser mesh of k-points may change the gradient by up to a quarter, or by 0.04 × 10²¹ V/m² where it is small.", "We haven't compared a gradient at Th, Pt1 and Pt2 with measurement, so the known error doesn't cover it."]}, "run_times": {"this_property": ["r²SCAN single point with electric field gradients (5 atoms, 4,608 k-points): 52 s on 4 vCPUs (Intel Xeon).", "r²SCAN single point with electric field gradients on a coarser k-mesh as a check (5 atoms, 2,048 k-points): 37 s on 4 vCPUs (Intel Xeon).", "r²SCAN single point (5 atoms, 972 k-points): 20 s on 4 vCPUs (Intel Xeon).", "Together these used 7.3 vCPU-minutes."]}}